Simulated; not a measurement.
{"formula": "CaNiGa2", "space_group": "Cmcm", "property": "electric field gradients and quadrupole couplings", "method": {"name": "r²SCAN", "program": "our DFT code", "known_error": "In our tests on 74 crystals, 83 quadrupole couplings of various elements lay typically 10% from the measured ones, and within 25% four times in five, though small ones can be far off."}, "notes": ["The gradients are for atoms at rest. Vzz is the tensor's principal value of largest size. A coupling is the size of eQVzz/h, for the isotope's tabulated quadrupole moment Q (Stone, IAEA, INDC(NDS)-0833, 2021).", "The gradient at Ni is less sure than the known error says. In our repeats of gradients over 0.3 × 10²¹ V/m² that passed our other checks, our DFT code's and VASP's sizes differed by over a quarter at 17 of 48 sites of Ni and 12 of 44 of Ir, against 4% of all others."], "caution": "Some of these results are doubtful; see the notes after them.", "values": {"sites": {"Ca": {"Vzz_1e21_V_per_m2": 2.38, "asymmetry": 0.99, "isotope": "43Ca", "quadrupole_coupling_size_MHz": 2.35, "highest_NQR_line_MHz": 0.45}, "Ni": {"Vzz_1e21_V_per_m2": -2.19, "asymmetry": 0.7, "isotope": "61Ni", "quadrupole_coupling_size_MHz": 8.57, "highest_NQR_line_MHz": 4.62}, "Ga": {"Vzz_1e21_V_per_m2": 7.27, "asymmetry": 0.11, "Vzz_axis": "along b", "isotope": "69Ga", "quadrupole_coupling_size_MHz": 30.1, "highest_NQR_line_MHz": 15.1}}}, "structure": {"cell": {"a": 4.003, "b": 10.407, "c": 6.898}, "sites": [["Ca", "4c", 0, 0.0552, 0.25], ["Ni", "4c", 0, 0.7813, 0.25], ["Ga", "8f", 0, 0.3349, 0.0573]], "relaxed_in": "r²SCAN", "starting_structure": "a measured one from the Crystallography Open Database"}, "ground_state": {"method": "r²SCAN", "program": "our DFT code", "energy_above_hull_meV_per_atom": 5, "magnetic_order": "none"}, "notes_on_the_results": {"notes": ["By Löwdin's projections, Ga's p orbital along the axis of Vzz holds 0.75 electrons, and the two across it 0.83 each on average. These counts move charge from anions to cations, so they compare only between sites with like neighbours, and to about 0.03 electron. So small an imbalance says little about the gradient.", "At Ca and Ni, a coarser mesh of k-points may change the gradient by up to a quarter, or by 0.04 × 10²¹ V/m² where it is small.", "Where the asymmetry is near 1, Vzz's sign and axis say little."]}, "run_times": {"this_property": ["Our DFT code, r²SCAN single point with electric field gradients, 2 runs (8 atoms): 10 s (1,344 k-points) and 14 s (2,880 k-points) on 16 vCPUs (AMD EPYC).", "Our DFT code, r²SCAN single point (8 atoms, 600 k-points): 18 s on 4 vCPUs (AMD EPYC).", "Together these used 7.6 vCPU-minutes."]}}